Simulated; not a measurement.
{"step": "H in the O vacancy + H on a nearby anion → the vacancy + H₂, in a cell of charge +2", "site": "a vacancy of O", "place": "6.5 Å into the amorphous HfO₂ from interface 1, the upper (001) face of Si under HfO₂", "stack": "HfO₂ on Si(001)", "series": ["the reactions of one O vacancy (at O140, a vacancy of O) in a stack of HfO₂ on Si(001), by the reagent", "the step H in the O vacancy + H on a nearby anion → the vacancy + H₂, in a cell of charge +2, at the O vacancy of amorphous HfO₂ in a stack of HfO₂ on Si(001), by its depth at interface 1, the upper (001) face of Si under HfO₂"], "model": "The clean cell has 237 atoms and is 10.9 × 10.9 Å in the plane. It repeats 17 Å of Si and 14 Å of amorphous HfO₂, with no vacuum. The cell is a periodic stack of 17 Å of Si(001), at its own r²SCAN lattice in the plane, and 14 Å of amorphous HfO₂, of about 10.0 g/cm³. The channel's two faces have 24 Si–O and 4 Si–H bonds, and 2 Si–Si between their own atoms. The film has just enough oxygen to close every shell. The learned potentials NEP89 and PET-MAD melted the film and cooled it over about 160 ps, with restraints that kept the faces' chosen bonds, the layers and a small dipole, and kept it from crystallising. It was chosen from several such quenches for a clean gap and a weak field in the channel, in r²SCAN. r²SCAN made and undid 24 defects in it, to let it settle, and relaxed its atoms and its period. A real interface has many local structures, and this is only one model.", "method": "Plane-wave PAW DFT in our DFT code, with waves that fade out about a cutoff of 510 eV and end at 561, the one k-point (¼, ¼, ¼) and 0.01 eV of Gaussian smearing. A model of springs sketched routes for this step, with its possible partners and the sides from which they meet. A learned potential followed those, and proposed 2 routes. The meta-GGA r²SCAN took a single point at each one's top, and relaxed the ends of each, with all atoms free in a fixed lattice. It ran a climbing-image nudged elastic band of five inner images on 1 of them. The screened hybrid HSE06 then relaxed that route's ends and band again. The values in the double range-separated hybrid HISS are single points on HSE06's structures. A charge's periodic images are removed by this study's own solution of Komsa and Pasquarello's model for layered dielectrics. A band edge is the bulk's in the same functional, lined up by the potential in its layer. Every functional's start, top and end were solved with a search for lower electronic states. This is one step at one site of one model, and another mechanism can be lower. The energies have no vibrations, tunnelling or temperature.", "known_errors": "Against 10 measured activation energies of H₂'s reaction with dangling bonds and of the H's loss, with zero-point terms, HSE06 was 0.35 eV off on average (16% of their size). That missed our marks, but beat predicting no change between like cases. The others' mean misses were: HISS 0.36 eV (17%), r²SCAN 0.39 eV (18%). At the Si and Ge of a channel, its barriers counted from H₂ in the gas were on average 0.33 eV too low (21%), and its energies to free an H atom 0.48 eV too high (18%). Some of the measured barriers count from H₂ dissolved in the oxide, which could move that first error by 0.1 eV (6%) either way. Those are all in Si, SiGe, SiC or SiO₂, and no other material's, passivant's or step's energy was checked. In 162 cases drawn at random, a wider search from another seed found a top over 0.1 eV lower in r²SCAN for 11, by up to 1.05 eV (65% of its barrier). In 124 cases, VASP's r²SCAN barrier on the same structures differed by 0.01 eV on average (0.9%).", "notes": ["In HSE06 and r²SCAN the end reacted as it relaxed, so it was relaxed again with Hf190–H238, Hf148–H238 and Hf171–H238 held apart, at about a learned potential's distance. It is no minimum, and energies that count from it depend on that distance.", "In HSE06 and r²SCAN the end's H₂ is stretched, so it is bound to the site and not free.", "In HSE06 and r²SCAN the program warned that the band's barrier is doubtful.", "In HSE06 and r²SCAN no point of the path is higher than its end, which stands for the top."], "conventions": "The reaction energy is the end's less the start's. Each is this route's own local minimum, with the reactants or the products side by side, and their lowest form can lie well under it. Atoms keep their numbers in the clean stack, but for added ones and the site's own H, which follow those, and z runs across the layers. Each near atom is given in one periodic image, so a bond may cross the cell's edge. An IAO charge is an atom's charge in our DFT code's intrinsic atomic orbitals. This thin cell's gap is wider than the bulk's, so it can hold a carrier on atoms that it would leave in a thick layer.", "bonds_in_HSE06": {"broken": ["Hf190–H238", "O231–H239"], "formed": ["Hf190–H239", "H238–H239"]}, "barrier_eV": {"HSE06": 1.1, "HISS": 1.18, "r²SCAN": 0.96}, "reverse_barrier_eV": {"HSE06": 0.0, "HISS": 0.0, "r²SCAN": 0.0}, "reaction_energy_eV": {"HSE06": 1.1, "HISS": 1.18, "r²SCAN": 0.96}, "agreement_of_the_functionals": {"spread_of_the_barrier": "0.22 eV, or 20% of HSE06's barrier", "all_give_the_reaction_energy_one_sign": true}, "paths": {"HSE06": {"distance_along_it_angstrom": [0.0, 0.26, 0.5, 0.79, 1.1, 1.38, 1.62], "uncorrected_energy_eV": [0.0, 0.02, 0.08, 0.25, 0.65, 1.05, 1.08], "lengths_angstrom": {"Hf148–H238": [2.04, 2.06, 2.07, 2.11, 2.23, 2.32, 2.33], "Hf171–H238": [2.19, 2.19, 2.19, 2.21, 2.27, 2.32, 2.41], "Hf190–H238": [2.07, 2.1, 2.17, 2.31, 2.43, 2.48, 2.6], "Hf190–H239": [2.66, 2.59, 2.47, 2.33, 2.22, 2.24, 2.3], "O231–H239": [0.97, 0.97, 0.97, 0.98, 1.09, 1.4, 1.62], "H238–H239": [1.95, 1.86, 1.69, 1.47, 1.16, 0.9, 0.8]}}, "r²SCAN": {"distance_along_it_angstrom": [0.0, 0.08, 0.55, 0.77, 1.07, 1.28, 1.57], "uncorrected_energy_eV": [0.0, 0.0, 0.09, 0.21, 0.51, 0.83, 0.94], "lengths_angstrom": {"Hf148–H238": [2.04, 2.04, 2.07, 2.09, 2.19, 2.27, 2.33], "Hf171–H238": [2.19, 2.19, 2.19, 2.21, 2.27, 2.32, 2.41], "Hf190–H238": [2.07, 2.07, 2.19, 2.29, 2.43, 2.46, 2.6], "Hf190–H239": [2.66, 2.66, 2.46, 2.35, 2.23, 2.22, 2.3], "O231–H239": [0.98, 0.98, 0.98, 0.99, 1.06, 1.27, 1.57], "H238–H239": [1.95, 1.95, 1.67, 1.5, 1.21, 0.99, 0.82]}}}, "hydrogen's_vibrations_in_r²SCAN": {"moving_atoms_with_all_others_held": ["H238", "H239"], "harmonic_modes_per_cm": {"start": [811, 943, 1006, 1160, 1465, 3409], "top": [385, 470, 748, 1026, 1118, 3108], "end": [385, 470, 748, 1026, 1118, 3108]}, "zero_point_energy_to_add_eV": {"barrier": {"H": -0.12, "D": -0.085}, "reverse_barrier": {"H": 0.0, "D": 0.0}, "reaction_energy": {"H": -0.12, "D": -0.085}}}, "electrons_in_HSE06": {"gap of Si, eV": 1.13, "start": {"iao_charges": {"H238": -0.3, "H239": 0.39, "Hf190": 1.47, "Hf148": 1.48, "Hf171": 1.51, "O231": -0.74}}, "top": {"iao_charges": {"H238": -0.11, "H239": 0.16, "Hf190": 1.5, "Hf148": 1.52, "Hf171": 1.52, "O231": -0.78}}, "end": {"iao_charges": {"H238": -0.11, "H239": 0.16, "Hf190": 1.5, "Hf148": 1.52, "Hf171": 1.52, "O231": -0.78}}}, "ends_in_HSE06": {"start": [{"atom": "H238", "bonds_angstrom": {"Hf148": 2.044, "Hf190": 2.065, "Hf171": 2.192}, "bond_angles_degrees": [107.1, 107.6, 110.0]}, {"atom": "H239", "bonds_angstrom": {"O231": 0.974}}, {"atom": "Hf190", "bonds_angstrom": {"O162": 1.98, "O186": 1.998, "O209": 2.031, "O216": 2.038, "H238": 2.065, "O231": 2.221}}, {"atom": "Hf148", "bonds_angstrom": {"O150": 1.999, "H238": 2.044, "O229": 2.073, "O188": 2.085, "O200": 2.232, "O189": 2.262, "O162": 2.28}}, {"atom": "Hf171", "bonds_angstrom": {"O144": 2.043, "O149": 2.061, "O209": 2.163, "H238": 2.192, "O189": 2.227, "O207": 2.232, "O232": 2.324, "O200": 2.409}}, {"atom": "O231", "bonds_angstrom": {"H239": 0.974, "Hf235": 2.2, "Hf190": 2.221, "Hf212": 2.305}, "bond_angles_degrees": [100.0, 105.8, 106.1, 108.9, 109.6, 125.5]}], "end": [{"atom": "H238", "bonds_angstrom": {"H239": 0.803, "Hf148": 2.33, "Hf171": 2.409}, "bond_angles_degrees": [97.5, 98.9, 150.4]}, {"atom": "H239", "bonds_angstrom": {"H238": 0.803, "Hf190": 2.304}, "bond_angles_degrees": [102.3]}, {"atom": "Hf190", "bonds_angstrom": {"O186": 1.972, "O162": 2.016, "O209": 2.03, "O216": 2.044, "O231": 2.058, "H239": 2.304}}, {"atom": "Hf148", "bonds_angstrom": {"O150": 1.97, "O229": 2.059, "O188": 2.071, "O162": 2.218, "O200": 2.229, "O189": 2.28, "H238": 2.33, "O226": 2.767}}, {"atom": "Hf171", "bonds_angstrom": {"O149": 2.016, "O144": 2.025, "O209": 2.174, "O207": 2.208, "O189": 2.225, "O232": 2.27, "H238": 2.409, "O200": 2.479}}, {"atom": "O231", "bonds_angstrom": {"Hf190": 2.058, "Hf235": 2.116, "Hf212": 2.188}, "bond_angles_degrees": [103.9, 109.9, 133.3]}]}, "near_atoms_in_HSE06_angstrom": {"start": {"H239": [-0.12, 0.48, 0.76], "H238": [0.21, -0.47, -0.91], "O231": [-1.05, 0.27, 0.96], "Hf190": [-1.64, -1.3, -0.5], "O233": [1.75, 1.46, 0.56], "O232": [-0.86, 2.4, -0.49], "Hf171": [-0.11, 1.17, -2.32], "O209": [-1.96, 0.11, -1.93], "O216": [-1.09, -2.26, 1.21], "O161": [0.85, -0.07, 2.83], "O200": [2.1, 0.23, -2.25], "O162": [-0.65, -2.75, -1.4], "Hf148": [1.4, -1.85, -1.83], "Hf235": [-2.07, 2.2, 1.24], "Hf212": [-1.15, -0.95, 2.91], "O188": [1.49, -2.82, 0.01], "Hf215": [2.74, 0.33, 1.86], "O207": [1.28, 2.77, -1.62], "Hf160": [0.92, 3.35, 0.41], "O189": [0.26, -0.73, -3.42], "O198": [-0.28, 3.05, 2.0], "O187": [-2.69, 0.65, 2.67], "O186": [-3.4, -1.99, -1.14], "O149": [-1.44, 2.6, -3.0], "O127": [-4.02, 1.7, 0.64], "O144": [0.69, 1.87, -4.07], "O229": [3.45, -2.2, -1.87], "O150": [1.21, -3.54, -2.89], "Hf138": [2.13, 0.46, -4.37], "O159": [-4.59, -1.18, 1.2], "O227": [-2.07, 0.15, -4.72], "O226": [2.52, -1.63, -4.53]}, "top, those over 0.1 Å from the start": {"H239": [0.0, 0.0, 0.0], "H238": [0.52, -0.24, -0.56], "O231": [-1.33, 0.14, 0.92], "Hf190": [-1.82, -1.35, -0.42], "O233": [1.93, 1.5, 0.55], "O162": [-0.62, -2.59, -1.46], "Hf235": [-2.05, 2.1, 1.23], "O186": [-3.54, -2.02, -1.1], "O226": [2.49, -1.66, -4.43]}, "end, those over 0.1 Å from the start": {"H239": [0.0, 0.0, 0.0], "H238": [0.52, -0.24, -0.56], "O231": [-1.33, 0.14, 0.92], "Hf190": [-1.82, -1.35, -0.42], "O233": [1.93, 1.5, 0.55], "O162": [-0.62, -2.59, -1.46], "Hf235": [-2.05, 2.1, 1.23], "O186": [-3.54, -2.02, -1.1], "O226": [2.49, -1.66, -4.43]}}, "run_times": ["r²SCAN relaxation in our DFT code (237 atoms): 120 s on 16 vCPUs (AMD EPYC).", "r²SCAN single point with a search for lower states in our DFT code, 3 runs (237 to 238 atoms): 243 to 412 s each on 16 vCPUs (AMD EPYC, Intel Xeon, Intel Xeon 6975P-C).", "sketches of the reaction's routes from a model of springs: 4 s on 2 vCPUs (Intel Xeon).", "searches for saddles and their ends with a learned potential, and not DFT (238 atoms): 22 s on one shared H100.", "r²SCAN single point in our DFT code, 2 runs (238 atoms): 75 to 159 s each on 16 vCPUs (Intel Xeon).", "r²SCAN relaxation of a reaction's end in our DFT code, 5 runs (238 atoms): 189 to 544 s each on 16 vCPUs (AMD EPYC, Intel Xeon, Intel Xeon 6975P-C).", "r²SCAN elastic band in our DFT code (238 atoms): 902 s on 16 vCPUs (Intel Xeon 6975P-C).", "HSE06 relaxation in our DFT code (237 atoms): 712 s on 16 vCPUs (AMD EPYC).", "HSE06 single point with a search for lower states in our DFT code, 3 runs (237 to 238 atoms): 1,194 to 1,766 s each on 32 vCPUs (AMD EPYC, Intel Xeon).", "HSE06 relaxation of a reaction's end in our DFT code, 3 runs (238 atoms): 541 to 2,620 s each on 16 vCPUs (AMD EPYC, AMD EPYC 9755, Intel Xeon).", "HSE06 elastic band in our DFT code (238 atoms): 1,924 s on 32 vCPUs (AMD EPYC).", "HISS single point with a search for lower states in our DFT code, 3 runs (237 to 238 atoms): 1,365 to 3,784 s each on 32 vCPUs (AMD EPYC, Intel Xeon).", "r²SCAN displacements of hydrogen in our DFT code, 2 runs (238 atoms): 454 to 831 s each on 16 vCPUs (AMD EPYC, Intel Xeon)."]}